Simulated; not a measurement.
{"formula": "Ag2BiO3", "space_group": "Pnn2", "property": "quasiparticle band gap", "method": {"name": "G₀W₀ from r²SCAN with the DFT code's correction for the incomplete basis, without phonons or spin–orbit coupling, but for the values that name the coupling", "program": "The DFT code, with the basis correction from", "known_error": "In our tests on 29 compounds of Ag, G₀W₀ from r²SCAN with the basis correction and the self-energy's diagonal alone missed 16 measured band gaps by 0.2 eV on average (by 7% in the median) and by 0.4 at worst, and was too wide in 4 and too narrow in 12. It lay from 0.27 eV below to 0.70 eV above the 13 measured optical gaps, which excitons can lower, and differed from them by 9% in the median. Spin–orbit coupling was included in those tests. In our tests on nine simple compounds of Tl, Pb or Bi, with an extrapolated basis, G₀W₀ from r²SCAN was 0.3 eV too wide on average with spin–orbit coupling."}, "notes": ["For the gap with spin–orbit coupling, each band edge is moved as the coupling moves it in r²SCAN.", "Coordinates of k are in the reciprocal axes of the conventional cell."], "values": {"band_gap_eV": 1.58, "gap_type": "direct", "valence_top_at": "zone-boundary point k = (0.5, 0.5, 0.5)", "conduction_bottom_at": "zone-boundary point k = (0.5, 0.5, 0.5)", "least_direct_gap_eV": 1.58, "numerical_error_eV": 0.25, "quasiparticle_weight_at_valence_top": 0.72, "quasiparticle_weight_at_conduction_bottom": 0.74, "gap_between_the_same_states_in_r²SCAN_eV": 0.97, "gap_between_the_same_states_with_bare_exchange_eV": 6.9, "band_gap_with_spin_orbit_eV": 1.54, "least_direct_gap_with_spin_orbit_eV": 1.54}, "measured": ["Measured: band gap 1.25 eV (orthorhombic Pnn2, ceramic, spectroscopic ellipsometry).", "Measured: optical gap 1.25 eV (roughly, at an unstated temperature, by spectroscopic ellipsometry, on a polycrystal)."], "structure": {"cell": {"a": 6.041, "b": 6.302, "c": 9.595}, "sites": [["Ag", "4c", 0.0278, 0.2532, 0], ["Ag", "4c", 0.2467, 0.0011, 0.2569], ["Bi", "2a", 0, 0, 0.6459], ["Bi", "2b", 0, 0.5, 0.3554], ["O", "4c", 0.1085, 0.7139, 0.5075], ["O", "4c", 0.1738, 0.6844, 0.1968], ["O", "4c", 0.1969, 0.8214, 0.8186]], "relaxed_in": "r²SCAN", "starting_structure": "a measured one from the Crystallography Open Database"}, "ground_state": {"method": "r²SCAN", "program": "dft", "energy_above_hull_meV_per_atom": 0, "band_gap_eV": 0.97, "band_gap_with_spin_orbit_eV": 0.93, "magnetic_order": "none"}, "notes_on_the_results": {"notes": ["On 32 k-points, with the screening and the empty bands cut off at 100 eV, G₀W₀'s gap is an unconverged 1.47 eV between the final edge states. Extrapolating the mesh, from 18 and 32 points, changes that by 0.00 eV. The DFT code's own correction for the incomplete basis, taken from two further runs on that finer mesh, one without it and one with it and with the program's own choice of bands and screening cutoff, changes it by +0.12 eV. The numerical error is about ±0.25 eV, mostly from the basis. The basis's share of that error isn't measured for this crystal, but is taken as 40% of the correction, and at least 0.25 eV.", "The compact d levels of Ag converge very slowly with the basis in GW, so where they form a band edge, the gap rests on the DFT code's correction for that basis, and may be off by a few tenths of an eV.", "As is usual, this G₀W₀ takes only the self-energy's diagonal, and linearises the quasiparticle equation. The weights Z are from the runs without the basis correction.", "The DFT code gives the quasiparticle levels and their correction for the basis, and our own scripts extrapolate them in k-points and interpolate them onto a denser mesh of k-points."]}, "run_times": {"this_property": ["G₀W₀@r²SCAN quasiparticle energies with their ground state (24 atoms, 18 k-points, 971 bands, 100 eV screening cutoff): 78 s on 16 vCPUs (Intel Xeon).", "G₀W₀@r²SCAN quasiparticle energies with their ground state (24 atoms, 32 k-points, 971 bands, 100 eV screening cutoff): 76 s on 60 vCPUs (Intel Xeon).", "r²SCAN single point with band energies, 2 runs (24 atoms, 24 k-points): 13 s (bands at 1 k-point) and 19 s (bands at 12 k-points) on 4 vCPUs (Intel Xeon).", "G₀W₀@r²SCAN quasiparticle energies without the basis correction, with their ground state (24 atoms, 32 k-points, 971 bands, 100 eV screening cutoff): 4.4 min on 4 vCPUs (Intel Xeon).", "G₀W₀@r²SCAN quasiparticle energies with the basis correction, with their ground state (24 atoms, 32 k-points, 638 bands, 100 eV screening cutoff): 5.1 min on 4 vCPUs (Intel Xeon).", "r²SCAN+SOC single point with band energies (24 atoms, 24 k-points, with a search for the band edges over many further k-points): 27 s on 16 vCPUs (AMD EPYC).", "Together these used 2.4 vCPU-hours."]}}